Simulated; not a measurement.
{"formula": "V2Co3Si", "space_group": "P6_3/mmc", "property": "plasma frequency and Fermi velocity", "method": {"name": "r²SCAN", "program": "The DFT code and BoltzTraP2 26.3.1", "known_error": "In our tests on 28 metals, its plasma frequencies missed the measured ones by 13% in the median and were mostly too high, most of all in the magnets Fe and FeSn, at 1.7 and 2.6 times the measured."}, "notes": ["BoltzTraP2 interpolated the bands from 800 irreducible k-points. The sums over the Fermi surface are at 300 K, without spin–orbit coupling. The plasma frequency is Drude's, unscreened. All electrons are taken to have one mean free path λ, which isn't calculated. Correlations that make electrons heavier are left out.", "These are the figures of the magnetic order that is given, and can change much with that order.", "The remaining notes are on the crystal's structure and ground state.", "r²SCAN puts the magnetic metals Cr, Fe and Co too low in energy beside many of their compounds, so one that has been made can seem unstable, most of all where that element is among its competing phases.", "r²SCAN can give a metal moments that are too large, or that the real one lacks, and can choose the wrong order."], "values": {"plasma_frequency_eV": 2.24, "rms_fermi_velocity_1e5_m_per_s": 1.59, "resistivity_times_mean_free_path_1e-16_ohm_m2": 17.2, "lowest_plasma_frequency_eV": 1.67, "highest_plasma_frequency_eV": 2.47, "resistivity_times_mean_free_path_along_best_axis_1e-16_ohm_m2": 14.2, "resistivity_times_mean_free_path_along_worst_axis_1e-16_ohm_m2": 29.6}, "structure": {"cell": {"a": 4.695, "c": 7.283}, "sites": [["V", "4f", "1/3", "2/3", 0.0634], ["Co", "6h", 0.8281, 0.6562, 0.25], ["Si", "2a", 0, 0, 0]], "relaxed_in": "r²SCAN", "starting_structure": "a calculated one from the Alexandria database"}, "ground_state": {"method": "r²SCAN", "program": "dft", "energy_above_hull_meV_per_atom": 71, "magnetic_order": "antiferromagnetic"}, "notes_on_the_results": {"notes": ["The plasma frequency is 2.47 eV in the ab plane and 1.67 along c, with a root mean square of 2.24. On their own k-mesh, these sums have 0.88 states per eV and atom at the Fermi level.", "The resistivity times λ is 14.2 × 10⁻¹⁶ Ω m² in the ab plane and 29.6 along c, with a harmonic mean of 17.2."]}, "run_times": {"this_property": ["r²SCAN single point with band energies, 8 runs (12 atoms, 847 k-points, spin-polarised): from 32 s (bands at 56 k-points) to 2.0 min (bands at 320 k-points) on 16 vCPUs (Intel Xeon), summing to 11 min.", "BoltzTraP2, band interpolation and Boltzmann transport, 4 runs (12 atoms, 16 bands): from 9 s (308 irreducible k-points) to 17 s (800 irreducible k-points) on 4 vCPUs (AMD EPYC), summing to 48 s.", "Together these used 2.9 vCPU-hours."]}}